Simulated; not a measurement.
{"formula": "K2GeSeS2", "space_group": "C2/m", "property": "spin–orbit splittings at the band edges", "method": {"name": "r²SCAN with spin–orbit coupling", "program": "dft", "known_error": "In our tests on 11 semiconductors with no atom heavier than tellurium, r²SCAN's split-off energies were typically 5% under the measured ones (in Carrier and Wei, arXiv:cond-mat/0403409), while its gaps are usually too narrow, and its spin splittings have had only one test against measurement (Sakano et al., arXiv:1205.3005)."}, "notes": ["The bands, and so the gap, were made self-consistent with spin–orbit coupling, with no atom moved.", "The crystal has an inversion, which with time reversal keeps every level twofold, so no band's spins are split.", "Coordinates of k are in the reciprocal axes of the conventional cell.", "The remaining notes are on the crystal's structure and ground state.", "The gap in r²SCAN+rVV10 is typically 20 to 30% too narrow, by our tests."], "structure": {"cell": {"a": 13.159, "b": 6.72, "c": 9.49, "beta": 125.55}, "sites": [["K", "4i", 0.0801, 0, 0.3676], ["K", "4i", 0.298, 0, 0.1704], ["Ge", "4i", 0.3779, 0, 0.8128], ["Se", "4i", 0.3887, 0, 0.5801], ["S", "4g", 0, 0.2489, 0], ["S", "4i", 0.1987, 0, 0.7729]], "relaxed_in": "r²SCAN+rVV10", "starting_structure": "a calculated one from the Open Quantum Materials Database"}, "values": {"r²SCAN_gap_without_the_coupling_eV": 2.16, "r²SCAN_gap_with_the_coupling_eV": 2.14, "valence_top_at": "zone-boundary point k = (1, 0, 0)", "conduction_bottom_at": "zone-boundary point k = (1, 0, −0.5)", "valence_spin_splitting_meV": 0, "valence_spin_splitting_coefficient_α_eV_Å": 0, "conduction_spin_splitting_meV": 0, "conduction_spin_splitting_coefficient_α_eV_Å": 0}, "ground_state": {"method": "r²SCAN+rVV10", "program": "dft", "energy_above_hull_meV_per_atom": 0, "magnetic_order": "none"}, "notes_on_the_results": {"notes": ["Without the coupling, neither edge is a threefold level that lies clear of the other bands, so no split-off energy is given."]}, "run_times": {"this_property": ["r²SCAN single point, 2 runs (12 atoms): 5 s (36 k-points) and 10 s (120 k-points) on 4 vCPUs (AMD EPYC).", "r²SCAN single point with band energies (12 atoms, 36 k-points, bands at 69 k-points): 8 s on 16 vCPUs (Intel Xeon).", "r²SCAN single point with band energies, 2 runs (12 atoms, 36 k-points, bands at 10 k-points): 8 to 13 s each on 4 vCPUs (Intel Xeon).", "r²SCAN+SOC single point with band energies (12 atoms, 36 k-points, with a search for the band edges over many further k-points): 22 s on 16 vCPUs (Intel Xeon).", "Together these used 10 vCPU-minutes."]}}